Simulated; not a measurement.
{"formula": "La3Cu2Zn3", "space_group": "Cmcm", "property": "orbital make-up of the electronic states", "method": {"name": "r²SCAN, with Löwdin's projections of the states", "program": "our DFT code", "known_error": "In our tests on 61 crystals, our DFT code and VASP agreed within 0.05 eV on a centre and 1 point on a share nine times in ten, but another choice of orbitals often changes a share by 10 to 60% of itself, and typically moves a centre by 0.1 eV, or by 0.3 for an early metal's d and 0.7 for a metal's p."}, "notes": ["Our DFT code projects the states on free atoms' orbitals, made orthogonal by Löwdin's method, and our own script averages over energy, so counts and shares are approximate.", "A shell's centre is the mean energy of the middle 80% of its filled states, over all its element's atoms, and its marks are the means around their 10% and 90% points. Its count includes its share of the bonds, so a formally empty shell has one too.", "In our tests against measurement (in arXiv:1505.05245 and arXiv:2007.11150), r²SCAN put the d states of Zn and Cd 1.6 to 3.2 eV too high.", "Energies are from the Fermi level, and states are counted down to −12 eV, or −17 for La 5d and Zn 3d. A shell may have gaps between its marks, so its centre is a mean and needn't be a level. Weight in a distant band can pull a mark far out, and the centre too.", "Densities of states are of both spins, and are converged to about 5%, except beside narrow peaks and in dips. Those at the Fermi level are averaged over about 0.1 eV, so beside a steep edge they take in its tail.", "The rest of the states lies in shells that aren't named, such as most elements' outer s, or in no orbital, as between the atoms. Most metals' empty p shells aren't projected on, so their neighbours' counts and shares take in part of that weight.", "The d shell of La is wide enough to take in part of the neighbours' states, so its weight in the filled states and at the Fermi level can be too high.", "The f shell of La is empty in the free atom, so its count is mixed in from other states, and its weight in the filled states and at the Fermi level depends much on the projection."], "structure": {"cell": {"a": 4.596, "b": 10.084, "c": 15.369}, "sites": [["La", "4c", 0, 0.0974, 0.25], ["La", "8f", 0, 0.4049, 0.1044], ["Cu", "8f", 0, 0.2984, 0.5982], ["Zn", "4c", 0, 0.7974, 0.25], ["Zn", "8f", 0, 0.1207, 0.0377]], "relaxed_in": "r²SCAN", "starting_structure": "a calculated one from the Alexandria database"}, "values": {"filled_shells": {"La 5d": {"electrons_per_atom": 2.7, "centre_eV": -1.84, "lower_mark_eV": -5.0, "upper_mark_eV": -0.3}, "La 4f": {"electrons_per_atom": 0.2, "centre_eV": -1.33, "lower_mark_eV": -4.3, "upper_mark_eV": -0.2}, "Cu 3d": {"electrons_per_atom": 9.7, "centre_eV": -3.17, "lower_mark_eV": -3.6, "upper_mark_eV": -2.7}, "Zn 3d": {"electrons_per_atom": 9.9, "centre_eV": -7.35, "lower_mark_eV": -7.5, "upper_mark_eV": -7.2}}, "states_at_the_fermi_level_per_eV_per_atom": 0.71, "mean_states_per_eV_per_atom_in_ranges_from_the_fermi_level": {"−1.5 to 0 eV": 0.61, "−0.3 to 0 eV": 0.58, "0 to 0.3 eV": 0.91, "0 to 1.5 eV": 0.87}, "shares_at_the_fermi_level_percent": {"La 5d": 59, "La 4f": 7, "Cu 3d": 3, "Zn 3d": 1, "the rest": 30}, "states_at_the_fermi_level_per_eV_per_atom_of_its_element": {"La 5d": 1.12, "La 4f": 0.14, "Cu 3d": 0.089, "Zn 3d": 0.011}}, "ground_state": {"method": "r²SCAN", "program": "our DFT code", "energy_above_hull_meV_per_atom": 15, "magnetic_order": "none"}, "notes_on_the_results": {"notes": ["Within 1.5 eV of the Fermi level the density of states, per eV and atom and averaged over about 0.1 eV, is highest (0.97) at +1.45 eV. Within 1.5 eV of the Fermi level it is lowest (0.32) at the lower end of that range."]}, "run_times": {"this_property": ["Our DFT code, r²SCAN single point with density of states (16 atoms, 243 k-points, 1,280-point k-mesh for the density of states): 83 s on 16 vCPUs (AMD EPYC)."]}}